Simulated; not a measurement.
{"material": "amorphous Fe₆₁P₂₃Ti₉B₇", "nominal_atomic_percent": {"B": 7.0, "Fe": 61.0, "P": 23.0, "Ti": 9.0}, "how_its_cells_were_made": "The learned potential PET-OMat-S 1.0 cooled 4 melts of about 100 atoms (starting temperature 2400 to 3000 K) at 66 to 81 K/ps, with its pressure corrected to DFT's, to 45% of their starting temperature, and then to 300 K in a few ps. VASP, in r²SCAN at one k-point, with collinear spin from a ferromagnetic start, then relaxed each glass's atoms and volume at 0 K. So fast a quench leaves more disorder than a real glass has, and the composition may really crystallise or unmix.", "cell": "Number 1 of 4. One cell's values scatter about the glass's.", "atoms_in_the_cell": {"B": 7, "Fe": 61, "P": 23, "Ti": 9}, "structure": {"method": "A learned potential's quench, relaxed in r²SCAN by VASP.", "cubic_cell_side_angstrom": 10.564, "positions_angstrom": {"B": [[2.81, 7.83, 1.36], [0.63, 9.61, 10.36], [8.15, 6.11, 3.65], [6.83, 8.05, 7.16], [8.44, 7.17, 6.38], [4.25, 6.93, 1.76], [1.64, 10.12, 9.04]], "Fe": [[7.26, 3.75, 9.05], [10.39, 2.44, 5.47], [8.92, 8.37, 7.97], [7.46, 10.19, 7.94], [10.49, 2.9, 1.29], [5.82, 2.24, 0.17], [6.59, 6.66, 5.5], [10.05, 0.13, 8.98], [8.12, 1.8, 2.1], [10.27, 0.12, 1.39], [0.7, 8.65, 7.68], [6.49, 4.56, 4.14], [9.72, 10.43, 6.5], [6.76, 8.45, 1.26], [5.23, 9.34, 8.2], [4.58, 7.35, 6.67], [4.74, 4.78, 5.96], [8.71, 4.22, 2.81], [5.44, 6.38, 0.14], [6.9, 4.45, 1.25], [4.38, 9.01, 2.81], [8.6, 8.35, 3.07], [2.29, 8.35, 9.82], [3.38, 0.38, 5.18], [3.67, 0.38, 9.5], [7.82, 8.95, 5.54], [9.33, 0.12, 4.09], [2.08, 8.23, 3.35], [7.95, 1.05, 10.02], [2.94, 9.12, 7.38], [3.38, 2.85, 9.71], [7.89, 6.02, 8.02], [2.39, 3.38, 1.52], [8.84, 6.5, 1.69], [6.03, 2.55, 2.83], [4.48, 6.87, 4.04], [9.24, 4.04, 7.36], [1.33, 1.26, 10.42], [5.36, 0.3, 1.49], [9.84, 2.69, 9.44], [8.83, 9.16, 10.42], [2.39, 9.92, 1.11], [4.53, 8.64, 0.33], [2.57, 6.45, 7.91], [5.57, 5.64, 8.18], [8.64, 5.36, 5.42], [10.04, 8.1, 5.37], [5.76, 1.55, 8.44], [3.52, 2.47, 7.05], [8.04, 2.57, 4.55], [6.81, 10.54, 3.59], [1.23, 9.77, 5.31], [10.32, 6.37, 3.7], [3.8, 2.82, 4.09], [5.46, 9.45, 5.71], [1.7, 0.72, 7.31], [6.45, 6.48, 2.56], [10.29, 6.34, 7.27], [6.73, 7.97, 9.25], [8.02, 1.98, 7.46], [2.36, 6.02, 2.43]], "P": [[2.06, 2.14, 5.4], [5.14, 4.3, 10.08], [3.46, 1.47, 1.07], [8.02, 10.26, 1.72], [6.16, 10.19, 10.02], [8.36, 3.09, 0.39], [0.17, 9.16, 3.23], [1.26, 3.63, 10.1], [3.32, 8.65, 5.14], [0.33, 5.23, 1.76], [7.62, 0.56, 5.68], [4.74, 0.81, 3.58], [3.29, 4.95, 4.21], [4.27, 0.44, 7.16], [4.26, 7.47, 9.0], [6.41, 8.31, 3.83], [3.64, 4.48, 7.93], [0.17, 4.81, 5.64], [0.74, 6.86, 9.2], [10.33, 1.84, 7.56], [7.66, 6.38, 10.42], [10.02, 2.09, 3.27], [6.95, 4.18, 6.59]], "Ti": [[9.76, 5.16, 10.03], [0.51, 7.73, 1.15], [1.68, 0.9, 3.06], [2.75, 5.76, 10.52], [1.32, 3.84, 7.67], [1.18, 3.86, 3.67], [4.52, 4.62, 2.04], [1.96, 6.58, 5.5], [5.69, 2.13, 5.64]]}}, "density": {"method": "The volume that VASP's r²SCAN gave after the learned potential's quench.", "known_error": "Against 31 measured amorphous metals it was 3% high on average, and its root-mean-square error in a change was 9%.", "g_per_cm3": 6.51}}